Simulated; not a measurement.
{"formula": "CoN2F2", "space_group": "P-3m1", "property": "effective masses", "method": {"name": "r²SCAN+rVV10 without spin–orbit coupling or phonons, as the bare bands' conductivity masses, averaged over each edge's carriers at 300 K", "program": "The DFT code and BoltzTraP2 26.3.1", "known_error": "We have no test on magnets or on bands as narrow as its electrons' and holes', whose masses depend strongly on the functional, and whose real carriers often hop as small polarons."}, "notes": ["A carrier's mass is the harmonic mean over directions.", "The distance to the next band is the least at one k-point, among the states within 0.1 eV of the edge.", "The masses are averaged over magnetic domains.", "The moments are held in their order, which a real crystal may have lost at 300 K. Another order, even of nearly the same energy, can halve or double a heavy mass.", "Values are capped at 50 mₑ. A heavier mass is only rough, and the interpolation's noise can make it far too light.", "The magnetic cell is 4 times as large as the crystal's primitive cell. That folds the bands, so the next band can be the same one, brought from another wavevector.", "The remaining notes are on the crystal's structure and ground state.", "Without a U, the gap in r²SCAN+rVV10 of a compound with moments on an open d shell can be several times too narrow.", "r²SCAN+rVV10 can choose the wrong magnetic order, or give one to a crystal that really has none."], "caution": "Some of these results are doubtful; see the notes after them.", "structure": {"cell": {"a": 3.197, "c": 7.674}, "sites": [["Co", "1a", 0, 0, 0], ["N", "2c", 0, 0, 0.4288], ["F", "2d", "1/3", "2/3", 0.1176]], "relaxed_in": "r²SCAN+rVV10", "starting_structure": "a calculated one from the Alexandria database"}, "values": {"electron_mass_mₑ": 31, "electron_masses_by_direction_mₑ": {"in the ab plane": 21, "along c": "over 50"}, "electron_density_of_states_mass_mₑ": 21, "effective_density_of_conduction_states_at_300_K_per_cm3": 2.4e+21, "distance_to_the_next_conduction_band_of_its_spin_eV": 0.0, "hole_mass_mₑ": 30, "hole_masses_by_direction_mₑ": {"in the ab plane": 20, "along c": "over 50"}, "hole_density_of_states_mass_mₑ": 20, "effective_density_of_valence_states_at_300_K_per_cm3": 2.3e+21, "distance_to_the_next_valence_band_of_its_spin_eV": 0.0}, "ground_state": {"method": "r²SCAN+rVV10", "program": "dft", "energy_above_hull_meV_per_atom": 69, "magnetic_order": "antiferromagnetic"}, "notes_on_the_results": {"notes": ["Electrons: 21.0 mₑ in the ab plane and 3000 along c, with a harmonic mean of 31.3. Their density-of-states mass, with all bands and valleys, is 20.8 mₑ. At the edge's own wavevector, the next band of its spin lies 0.18 eV higher. Among the states within 0.1 eV of the edge, that vertical distance falls to zero.", "Holes: 20.3 mₑ in the ab plane and over 15000 along c, with a harmonic mean of 30.4. Their density-of-states mass, with all bands and valleys, is 20.1 mₑ. At the edge's own wavevector, the next band of its spin lies 0.11 eV lower. Among the states within 0.1 eV of the edge, that vertical distance falls to zero.", "The gap of these bands, 2.02 eV, is well under HSE06's, 5.20, but HSE06 can overstate the gaps of such compounds, so either may be the nearer.", "The remaining notes are on the crystal's structure and ground state.", "The crystal's relaxation began in space group C2/m with 5 atoms in the primitive cell, and ended within 0.03 Å of the higher symmetry of space group P-3m1."]}, "run_times": {"this_property": ["r²SCAN+rVV10 single point with band energies, 5 runs (20 atoms, 144 k-points, spin-polarised): from 20 s (bands at 1 k-point) to 58 s (bands at 320 k-points) on 16 vCPUs (AMD EPYC), summing to 3.5 min.", "BoltzTraP2, band interpolation and Boltzmann transport (20 atoms, 12 bands, 279 irreducible k-points): 7 s on 4 vCPUs (AMD EPYC).", "Together these used 57 vCPU-minutes."]}}